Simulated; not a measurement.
{"step": "Mo(CH2CHCH2)Cp(CO)2* + O* → MoCp(CO)2* + CH2CH(CH2)O*", "abbreviations": {"Cp": "cyclopentadienyl, C5H5"}, "face": "Mo(321)", "about": "Part of a network of reactions for the thermal atomic layer deposition of Mo on itself. The slab was cut from the crystal at rev-vdW-DF2's lattice (a = 3.149 Å), and is 8.2 Å thick, with its lowest 45% of atoms held. It has narrow (110) terraces, between close-packed steps. In rev-vdW-DF2's tests of this slab with Cl, CO and an adatom, a finer k-mesh than the energies' moved an energy of adsorption by up to 0.02 eV (0.9%), a wider cell (where the site was the same) by 0.010 eV (0.5%), and more held layers by 0.007 eV (0.4%), where the percentages are of those energies' mean size.", "method": "Plane-wave PAW DFT in our DFT code. rev-vdW-DF2 made the structures and vibrations, from starts that learned potentials proposed, and r²SCAN+rVV10, optB88-vdW and RPBE are single points on those structures. optB88-vdW is close kin to rev-vdW-DF2, so their agreement shows little, and RPBE has no dispersion, so it binds large fragments too weakly. A star marks what is adsorbed. Each fragment is alone in its cell on a clean face, where a film that grows is crowded and rough. Energies are electronic, with no zero-point energy unless they say so. The slab is Mo99, with its lowest 45 atoms held, in a cell of 1.67 nm² by 25 Å, with a dipole correction. Its k-mesh is 2×2 shifted for structures and 2×2 shifted for energies, which are extrapolated from a Gaussian smearing of 0.2 eV. Each energy had a search for lower electronic states. rev-vdW-DF2's also tested for a magnet, and the other methods have spin only where it found one. Wavenumbers are with the slab held still, so by the reduced mass the stretch of a bond to one of its atoms is too low, by up to about half where that atom is much the lighter. Reactants and products are each at their lowest found, and apart, from runs that aren't among those timed here. For a metal complex that any cycle doses, a whole silane, H2, O2, O3 and N2O, that is only among the forms in which it lands from the gas. Atoms count as bonded within 1.22 times the sum of their covalent radii plus 0.1 Å, and hollows of different stacking aren't told apart.", "search": "The learned potential PET-MAD began 64 scans, and refined the lowest, which it also tried at 24 other places. Another learned potential climbed from 32 copies of the lowest tops. A second search began from a low pose of Mo(CH2CHCH2)Cp(CO)2* that DFT had relaxed. DFT tried 5 of the lowest paths, and a lower one may exist. Moves between sites and conformers are taken to be faster than the step. One calculator jumped between all these structures, which is the likely cause of any warning on its trajectory's energy.", "known_errors": ["Against 15 barriers of small molecules on Ru, Rh, Ir and NiAl, derived from measurements (three are those of functionals that match molecular beams, one of them RPBE), the mean absolute error was 0.41 eV (46% of the mean size) in rev-vdW-DF2, 0.50 (55%) in r²SCAN+rVV10, 0.35 (39%) in optB88-vdW and 0.16 (18%) in RPBE. On average rev-vdW-DF2 put the 7 from the gas 0.56 eV (77%) too low, the 5 splittings on the surface 0.29 eV (31%) too low and the 3 recombinations 0.28 eV (22%) too high. In rev-vdW-DF2, 29 differences between them of over 0.2 eV (0.87 on average) were 58% off, and 86% had the right sign. So rev-vdW-DF2 missed our pass mark (0.2 eV and 25%, with differences under 50% off and 85% right in sign). RPBE met it. Trends between faces are barely tested. No measured case had a halogen, a precursor or a large ligand, or was on Mo or a silicide.", "In all 26 whole reactions that were checked against tabulated enthalpies (of metal halides, carbonyls and RuO₄), all four methods put the way from the gaseous precursor to the film too far uphill, by a mean 1.6 to 1.9 eV a molecule (47% to 57% of the mean size). Their spread doesn't show this error, and how it's shared among the steps is unknown.", "A random 162 steps were searched again on PET-MAD alone, about three times as hard and from another seed. In rev-vdW-DF2 its top was over 0.1 eV lower (about 14% of a typical barrier) in 24, and that much higher in 11. Only 10 of the lower ones were converged saddles that lead to the products, and those were at most 0.5 eV lower.", "As a test of the program alone, VASP made r²SCAN+rVV10 single points on the same structures for 1099 steps of smaller fragments without spin. Its barriers differed from our DFT code's by a mean 0.004 eV (0.6% of their mean size), and by at most 0.03."], "outcome": "On the lowest proposed path DFT couldn't converge this step's saddle, so the barrier is only an estimate, which may be too high or too low. The top is no stationary point: DFT relaxed it with its reacting coordinates held where PET-MAD's path was highest, and with springs on any other bond within the adsorbate that was about to part. ", "reaction_energy_eV": {"rev-vdW-DF2": 0.54, "r²SCAN+rVV10": 0.48, "optB88-vdW": 0.41, "RPBE": 0.07, "range": "0.47 eV, 125% of their mean size (0.13 eV without RPBE)", "signs": "agree"}, "in_rev-vdW-DF2": {"apart": {"Mo(CH2CHCH2)Cp(CO)2*": "Mo to 6 Mo; C to 3 Mo (×3); H to 1 Mo (×3); C to 1 Mo (×6); C to 2 Mo; O to 1 Mo (×2)", "O*": "O to 3 Mo", "MoCp(CO)2*": "Mo to 6 Mo; C to 1 Mo; C to 3 Mo; O to 2 Mo (×2); C to 4 Mo", "CH2CH(CH2)O*": "C to 2 Mo (×2); C to 1 Mo; O to 2 Mo"}, "at_the_top": {"bonds_to_the_slab_Å": {"Mo1–Mo(s)": [2.75, 2.78, 3.0, 3.08, 3.09, 3.2], "C2–Mo(s)": [2.32], "H4–Mo(s)": [2.03], "C7–Mo(s)": [2.19], "H9–Mo(s)": [2.01], "C10–Mo(s)": [2.48, 2.6], "C12–Mo(s)": [2.38], "C14–Mo(s)": [2.3], "C16–Mo(s)": [2.26], "C18–Mo(s)": [2.4, 2.58], "C20–Mo(s)": [2.12, 2.29, 2.29], "O21–Mo(s)": [2.06], "O24–Mo(s)": [2.08, 2.14, 2.25, 2.25]}, "own_bonds_Å": {"Mo1–C2": 2.41, "C2–H4": 1.15, "Mo1–C5": 2.35, "C2–C5": 1.43, "Mo1–C7": 2.62, "C5–C7": 1.42, "C7–H9": 1.18, "C10–C12": 1.43, "C12–C14": 1.42, "Mo1–C16": 2.56, "C14–C16": 1.45, "C10–C18": 1.43, "C16–C18": 1.45, "Mo1–C20": 2.18, "C20–O21": 1.33, "Mo1–C22": 1.99, "C22–O23": 1.17}, "bader_charge_e": -3.12, "bader_charges_e": {"Mo1": 0.89, "C2": -0.32, "C5": -0.12, "C7": -0.34, "C10": -0.18, "C12": -0.13, "C14": -0.13, "C16": -0.24, "C18": -0.2, "C20": -0.15, "O21": -1.07, "C22": 0.77, "O23": -1.14, "O24": -1.11}, "work_function_eV": {"clean": 4.46, "with_it": 4.01}, "d_band_centre_of_the_bonded_atoms_when_clean_eV": -0.19, "largest_move_of_a_slab_atom_Å": 0.45, "wavenumbers_cm-1": "59 79 93 101 115 131 143 162 172 199 228 235 248 285 292 293 309 317 327 342 357 361 387 415 431 437 463 488 517 547 559 647 707 747 755 772 780 794 820 849 873 930 934 968 983 1014 1024 1040 1060 1078 1118 1159 1202 1204 1282 1290 1323 1335 1368 1380 1407 1882 2119 2377 2846 2991 3025 3027 3035 3040 3133 3184"}}, "notes": ["Whatever has over nine atoms other than H is in a wider cell than the rest. Each energy is taken against its own cell's clean slab.", "Another path has a saddle in rev-vdW-DF2, at +2.54 eV from this top."], "doubts": ["Some of these results are doubtful; see the notes after them."], "notes_on_the_results": {"doubts": ["Mo(CH2CHCH2)Cp(CO)2* has a ring that lies on the slab, and holds its Mo by only one carbon, so it's well on the way to splitting."]}, "run_times": ["a search for a fragment's poses with the learned potential PET-MAD (122 atoms): 4,320 s on 16 vCPUs (Intel Xeon).", "a search for a step's saddles with the learned potential PET-MAD, 2 runs (123 atoms): 5,835 to 7,602 s each on 16 vCPUs (AMD EPYC).", "rev-vdW-DF2 search for a saddle and its ends in our DFT code, with the learned potential PET-MAD choosing the steps, 3 runs (123 atoms): 1,889 to 20,011 s each on 16 vCPUs (AMD EPYC, Intel Xeon).", "rev-vdW-DF2 relaxation of a slab in our DFT code (99 atoms): 82 s on 16 vCPUs (AMD EPYC).", "rev-vdW-DF2 single point on a slab in our DFT code, with a search for lower electronic states, 3 runs (99 to 123 atoms): 57 to 1,822 s each on 16 vCPUs (AMD EPYC, Intel Xeon).", "r²SCAN+rVV10 single point on a slab in our DFT code, with a search for lower electronic states, 2 runs (99 to 123 atoms): 197 to 316 s each on 16 vCPUs (AMD EPYC).", "optB88-vdW single point on a slab in our DFT code, with a search for lower electronic states, 2 runs (99 to 123 atoms): 89 to 90 s each on 16 vCPUs (AMD EPYC, Intel Xeon).", "RPBE single point on a slab in our DFT code, with a search for lower electronic states, 2 runs (99 to 123 atoms): 51 to 161 s each on 16 vCPUs (AMD EPYC, Intel Xeon).", "searches for saddles and their ends with a learned potential, and not DFT (123 atoms): 32 s on one shared H100.", "rev-vdW-DF2 force constants of an adsorbate by finite differences in our DFT code, 4 runs (123 atoms): 1,382 to 2,780 s each on 16 vCPUs (AMD EPYC, Intel Xeon)."]}